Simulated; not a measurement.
{"formula": "Cu2ZnNiTe4", "space_group": "I-42m", "property": "Bader charges", "method": {"name": "r²SCAN+rVV10, with Bader's analysis of the density", "program": "our DFT code", "known_error": "In our tests on over 100 crystals, our DFT code's and VASP's mean charges of an element differed by 0.01 e in the median, and by about 0.3 e at most, in perchlorates, where our DFT code's match a calculation with all the electrons."}, "notes": ["A Bader charge is not an oxidation state: in a salt it's usually smaller, and in an alloy it also counts how the atoms share the space.", "Our own script averages the atoms' charges, and gives any maximum of the density on a bond between two like atoms of a non-metal or metalloid to those atoms.", "Electrons between the atoms, as in an electride, count as an atom's unless the density has a maximum there.", "The values leave out spin–orbit coupling."], "caution": "The crystal's structure or ground state is in some doubt; see the notes after the results.", "values": {"mean_charges_e": {"Cu": 0.2, "Zn": 0.52, "Ni": 0.17, "Te": -0.27}, "mean_basin_volumes_Å3": {"Cu": 16.3, "Zn": 16.8, "Ni": 15.6, "Te": 33.8}}, "structure": {"cell": {"a": 5.835, "c": 11.745}, "sites": [["Cu", "4d", 0, 0.5, 0.25], ["Zn", "2a", 0, 0, 0], ["Ni", "2b", 0, 0, 0.5], ["Te", "8i", 0.2375, 0.2375, 0.374]], "relaxed_in": "r²SCAN+rVV10", "starting_structure": "a calculated one from the Open Quantum Materials Database"}, "ground_state": {"method": "r²SCAN+rVV10", "program": "our DFT code", "energy_above_hull_meV_per_atom": 115, "magnetic_order": "antiferromagnetic"}, "notes_on_the_results": {"notes": ["The remaining notes are on the crystal's structure and ground state.", "DFT often gives a metal weak moments that the real one lacks, so this one's may not be real.", "Against the structure on which the magnetic orders were first compared, the lowest one's relaxation strains the crystal by up to 1.6%."]}, "run_times": {"this_property": ["Our DFT code, r²SCAN+rVV10 single point with Bader charges (16 atoms, 216 k-points, spin-polarised): 2.0 min on 16 vCPUs (Intel Xeon)."]}}